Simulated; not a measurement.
{"formula": "C7H5ClN2O", "space_group": "P2_1/c", "property": "band gap", "method": {"name": "HSE06, without phonons or spin–orbit coupling, but for the values that name the coupling", "program": "dft", "known_error": "In our tests on crystals of molecules or rare-gas atoms, HSE06's gap was 2 to 4.6 eV narrower than our G₀W₀'s and 3.8 narrower than one measured band gap, though 0.3 above one edge of absorption."}, "notes": ["HSE06's band edges were sought on its k-mesh, at points where the ground state's bands lie at or near their edges, and where its own levels pointed to a narrower gap. So a place that symmetry doesn't fix is usually taken from those bands, and is only rough.", "Coordinates of k are in the reciprocal axes of the conventional cell."], "values": {"band_gap_eV": 4.17, "gap_type": "indirect", "valence_top_at": "near k = (0.28, 0, 0.29)", "conduction_bottom_at": "near k = (0.5, 0.46, 0)", "least_direct_gap_eV": 4.48, "least_direct_gap_at": "Γ", "band_gap_with_spin_orbit_eV": 4.17}, "structure": {"cell": {"a": 9.281, "b": 3.67, "c": 19.954, "beta": 105.68}, "sites": [["C", "4e", 0.061, 0.182, 0.1186], ["C", "4e", 0.1005, 0.4351, 0.6877], ["C", "4e", 0.1675, 0.14, 0.0831], ["C", "4e", 0.2414, 0.5849, 0.7167], ["C", "4e", 0.294, 0.1301, 0.0065], ["C", "4e", 0.3083, 0.5145, 0.6115], ["C", "4e", 0.3484, 0.6317, 0.6803], ["H", "4e", 0.0474, 0.7001, 0.9055], ["H", "4e", 0.0219, 0.0918, 0.2187], ["H", "4e", 0.2419, 0.172, 0.4083], ["H", "4e", 0.4219, 0.1381, 0.9382], ["H", "4e", 0.4562, 0.7543, 0.7039], ["O", "4e", 0.1589, 0.2352, 0.0152], ["N", "4e", 0.3157, 0.1795, 0.9441], ["N", "4e", 0.3862, 0.5195, 0.5613], ["Cl", "4e", 0.2861, 0.7261, 0.8035]], "relaxed_in": "r²SCAN+rVV10", "starting_structure": "a measured one from the Crystallography Open Database"}, "ground_state": {"method": "r²SCAN+rVV10", "program": "dft", "energy_above_hull_meV_per_atom": 281, "band_gap_eV": 3.43, "magnetic_order": "none"}, "notes_on_the_results": {"notes": ["Spin–orbit coupling doesn't change the gap in r²SCAN on this structure, and so is taken not to change HSE06's."]}, "run_times": {"this_property": ["HSE06 single point with band energies (64 atoms, 10 k-points, bands at 8 k-points): 34 s on 32 vCPUs (Intel Xeon).", "r²SCAN single point, 2 runs (64 atoms): 13 s (18 k-points) and 20 s (72 k-points) on 16 vCPUs (Intel Xeon).", "r²SCAN single point with band energies, 3 runs (64 atoms, 18 k-points): from 12 s (bands at 38 k-points) to 14 s (bands at 67 k-points) on 16 vCPUs (AMD EPYC), summing to 38 s.", "r²SCAN+SOC single point with band energies (64 atoms, 18 k-points, with a search for the band edges over many further k-points): 17 s on 16 vCPUs (AMD EPYC).", "Together these used 42 vCPU-minutes.", "Of these, the runs added for a study of the band edges with spin–orbit coupling (methods run: r²SCAN, r²SCAN+SOC) used 23 vCPU-minutes.", "A calculation may also rest on runs that weren't added for it."]}}